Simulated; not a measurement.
{"series": "Y adatoms on faces of Nb", "what_changes": "the face", "about": "These values are gathered from the members' own records, and the series may have further members that aren't given here. A pair of members is compared in the methods that have both. The methods disagree on it if two put it in opposite orders, each by more than any stated margin, and it's otherwise too close to tell if one is within that margin. Signs are counted likewise. A percentage is null where the mean size is within the margin. Agreement between methods doesn't show that they're right.", "quantities": [{"quantity": "barrier for hopping, in the easiest direction, in eV", "methods_and_checks": ["Plane-wave PAW in the DFT code. Sites and paths were searched on a learned potential that was corrected to each member's first method, and were converged in every semilocal one, while any hybrid's values are single points. A barrier for hopping is the highest saddle on the lowest route that was found from the adatom's lowest site to a copy of it, less that site's energy. On flat faces, mostly of metals, r²SCAN+rVV10's barriers have a median error of 26% against 87 measurements, which misses our mark of 20%."], "members": [{"member": "Nb(100)", "note": "Its own record lists a doubt.", "r²SCAN+rVV10": 0.149, "PBEsol": 0.203, "RPBE": 0.237}, {"member": "Nb(110)", "r²SCAN+rVV10": 0.057, "PBEsol": 0.075, "RPBE": 0.072}], "agreement": {"margin": 0.02, "all methods": {"on_each_member's_sign": {"agree": 2, "disagree": 0}, "on_each_pair's_order": {"agree": 1, "disagree": 0}}, "PBEsol against r²SCAN+rVV10": {"on_each_member's_sign": {"agree": 2, "disagree": 0}, "on_each_pair's_order": {"agree": 1, "disagree": 0}, "mean_difference": 0.036, "mean_absolute_difference_as_percent_of_the_mean_size": 35.0, "mean_absolute_difference_in_changes_between_members_as_percent_of_their_mean_size": 39.1}, "RPBE against r²SCAN+rVV10": {"on_each_member's_sign": {"agree": 2, "disagree": 0}, "on_each_pair's_order": {"agree": 1, "disagree": 0}, "mean_difference": 0.0515, "mean_absolute_difference_as_percent_of_the_mean_size": 50.0, "mean_absolute_difference_in_changes_between_members_as_percent_of_their_mean_size": 79.3}}}, {"quantity": "adsorption energy, in eV", "methods_and_checks": ["Plane-wave PAW in the DFT code. Sites and paths were searched on a learned potential that was corrected to each member's first method, and were converged in every semilocal one, while any hybrid's values are single points. An adsorption energy is from the clean slab and the free atom, and is negative where the atom binds. Against 26 measured adsorption energies of metal atoms, nearly all on metals, r²SCAN+rVV10's median error is 26% (0.53 eV; always guessing the measured median gives 15%), and it binds too strongly in 21. That misses our mark of 10%."], "members": [{"member": "Nb(100)", "note": "Its own record lists a doubt.", "r²SCAN+rVV10": -4.276, "PBEsol": -4.681, "RPBE": -3.678}, {"member": "Nb(110)", "r²SCAN+rVV10": -4.627, "PBEsol": -4.825, "RPBE": -3.968}], "agreement": {"margin": 0.02, "all methods": {"on_each_member's_sign": {"agree": 2, "disagree": 0}, "on_each_pair's_order": {"agree": 1, "disagree": 0}}, "PBEsol against r²SCAN+rVV10": {"on_each_member's_sign": {"agree": 2, "disagree": 0}, "on_each_pair's_order": {"agree": 1, "disagree": 0}, "mean_difference": -0.302, "mean_absolute_difference_as_percent_of_the_mean_size": 6.8, "mean_absolute_difference_in_changes_between_members_as_percent_of_their_mean_size": 59.0}, "RPBE against r²SCAN+rVV10": {"on_each_member's_sign": {"agree": 2, "disagree": 0}, "on_each_pair's_order": {"agree": 1, "disagree": 0}, "mean_difference": 0.628, "mean_absolute_difference_as_percent_of_the_mean_size": 14.1, "mean_absolute_difference_in_changes_between_members_as_percent_of_their_mean_size": 17.4}}}]}